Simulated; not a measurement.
{"what": "The passage of one Ne atom from the gas through monolayer 1H-MoS₂ with a vacancy of one Mo and three of its S neighbours (cut from the upper face).", "series": ["Gases through monolayer 1H-MoS₂ with a vacancy of one Mo and three of its S neighbours (cut from the upper face) (the gas changes)", "Ne through openings in monolayer 1H-MoS₂ (the opening changes)"], "method": "Plane-wave PAW DFT in VASP 6.6.1, with Gaussian smearing of 0.01 eV, and a correction of the energy for the cell's dipole. Structures, and every value that names no other method, are from r²SCAN+rVV10 on Γ alone, at its own lattice constant. Structures, paths and vibrations are on quicker settings (450 eV, coarser grids and softer datasets), and the values under energies are single points at 500 eV. At each minimum and top the next lower total moment was tried too. So was the next higher, if the free guest and the empty sheet have that much, if moments were opposed, or if the gap for turning a spin was under 1.2 eV. Where a low-lying state had two or more unpaired electrons on separate atoms, one start with those opposed was tried as well. The values of HSE06+D3(BJ), rev-vdW-DF2, RPBE+D3(0) are single points at those structures, from r²SCAN+rVV10's lowest spin state and any of another total within 0.4 eV, and not their own minima or saddles. D3 is added by the library dftd3, with no three-body term. Each value under energies includes the change that r²SCAN+rVV10 gave on a shifted 2×2 k-mesh. The periodic cell is neutral, with one guest, and the sheet free-standing, with no substrate or field. Spin is collinear, with no spin–orbit coupling. Energies are static, with no zero-point or thermal terms, except where they say so.", "search": "The learned potential PET-MAD-S 1.6 proposed the structures. It relaxed the gas from 36 random places and turns within the sheet, each at a fixed height and within 2.0 Å of the defect's middle, and from ten above it. From 6 of the lowest of those in which the gas and the sheet stayed whole, it pulled the gas out to both sides, which gave 6 whole ways through. r²SCAN+rVV10 followed the lowest from end to end, by our own optimiser: each image was relaxed across the path, with a spring to its proposed place, and the saddles of any highest humps were then converged with no spring. A saddle's order was tested only in the gas's own vibrations. Minima were relaxed in r²SCAN+rVV10 with every atom free and the cell fixed. No way was tried on which the gas comes out in pieces or changes atoms with the sheet, and reactions weren't searched for, so a lower route or minimum may exist.", "lab_check": "This kind missed four of its five marks against measurements, in r²SCAN+rVV10, one of them only for want of two rates. The barriers out of bilayer silica's cage for Ar, Kr and Xe are 1% under, 11% over and 22% over those that we infer from release temperatures on Ru (Zhong et al., Adv. Funct. Mater. 29, 1806583), so their rise from Ar to Xe is 57% too steep. Ten wells on graphene are 19% deeper in all than values scaled from graphite's, and neon's twice as deep. Three wells' heights are within 4%. Of twelve measured limits on rates through perfect sheets, ten are met, and for two we have no rate. We found no measured barrier for a known vacancy, boundary or hole, so those are unchecked.", "known_errors": "The search can miss a lower path or minimum. Eight random cases were searched again, harder and from another seed: seven gave the same within 2 meV, and one a top 16% higher. In cells 1.8 times as large, three cases on graphene and h-BN had tops and wells within 7%. The other functionals are at the main one's lattice constant, so part of their spread is strain. In graphene and h-BN, RPBE gains about 0.8 eV for each Å by which the sheet's bonds lengthen in all, which can be most of a low barrier, and rev-vdW-DF2 a third of that. On the chalcogenides that turns the relaxations' noise into up to 0.01 eV, or all of helium's well. ", "definitions": "Energies count from the free, relaxed gas and the empty sheet, unless they say otherwise. The path runs from above the sheet to below it. A height is that of the gas's centre of mass over the sheet's middle plane, as that lies about the opening. A well is a minimum in which the gas is whole, and none of its atoms lies within 1.2 times their covalent radii's sum of one of the sheet's. A minimum that fails that test counts as bonded, but for a noble gas's. The energy that is simply called the well's is that of the lowest before the path's first hump, or where the faces are alike, of any deeper one after its last, whose mirror image would come first. One within the opening is any between the first and last humps, and can lie outside the sheet. The contacts are the shortest, and the tightest for the atoms' covalent radii, and needn't be whole shells. An element's widening is the mean move, away from the gas and within the sheet's plane, of its atom that is nearest to the gas and any up to 0.3 Å further.", "empty_sheet": {"cell": "Mo26S51", "lattice_constant_A": 3.176, "faces_are_alike": false, "widest_straight_channel_radius_to_the_nuclei_A": 1.73, "cell_moment_muB": 0, "gap_between_the_cells_levels_at_Γ_eV": {"r²SCAN+rVV10": 0.98, "HSE06+D3(BJ)": 1.43}, "about": "It was relaxed from the lowest form that an earlier search, in our DFT code, had found from starts near the plain cut. One whose atoms have hopped to other sites could be lower.", "largest_move_as_the_opening_relaxed_A": 2.44, "rebuilt": "The form that is used here has moved one S from a height of -1.6 to 0.8 Å."}, "free_gas": {"moment_muB": 0}, "energies": {"top_over_the_free_gas_eV": {"r²SCAN+rVV10": 2.6, "HSE06+D3(BJ)": 2.48, "rev-vdW-DF2": 2.76, "RPBE+D3(0)": 2.92}, "well_over_the_free_gas_eV": {"r²SCAN+rVV10": -0.089, "HSE06+D3(BJ)": -0.071, "rev-vdW-DF2": -0.049, "RPBE+D3(0)": -0.048}, "well_after_the_top_over_the_free_gas_eV": {"r²SCAN+rVV10": -0.098, "HSE06+D3(BJ)": -0.069, "rev-vdW-DF2": -0.051, "RPBE+D3(0)": -0.047}, "top_over_the_well_eV": {"r²SCAN+rVV10": 2.69, "HSE06+D3(BJ)": 2.55, "rev-vdW-DF2": 2.81, "RPBE+D3(0)": 2.97}}, "the_gas's_vibrations_per_cm": {"about": "Harmonic, with the sheet held still, and negative where imaginary. Those under about 100 are within the noise.", "at_the_top": [180, 317], "along_the_path": -117}, "what_zero_point_energy_would_add_to_the_top_eV": 0.031, "rates": {"about": "Passages a second through one opening, from the gas at 1 bar, by harmonic transition-state theory with no tunnelling: the prefactor times exp(−top/kT). The prefactor has the ideal gas's free energy, and its vibrations and zero-point energy, free and at the top, with the sheet held still and soft or imaginary modes taken as at least 50 cm⁻¹. It counts one saddle, however many alike there are, and assumes that the opening is empty, so it's rough, by a factor of ten or more. A method whose rate would exceed that at which the gas arrives at the channel is left out.", "at_25_C": {"the_gas's_entropy_J_per_mol_K": 146, "log10_of_arrivals_per_s": 8.5, "log10_of_the_prefactor_per_s": 6.1, "log10_of_the_rate_per_s": {"r²SCAN+rVV10": -37.9, "HSE06+D3(BJ)": -35.9, "rev-vdW-DF2": -40.6, "RPBE+D3(0)": -43.3}, "spread_in_decades": 7.4}, "at_400_C": {"the_gas's_entropy_J_per_mol_K": 163, "log10_of_arrivals_per_s": 8.3, "log10_of_the_prefactor_per_s": 6.3, "log10_of_the_rate_per_s": {"r²SCAN+rVV10": -13.2, "HSE06+D3(BJ)": -12.3, "rev-vdW-DF2": -14.4, "RPBE+D3(0)": -15.6}, "spread_in_decades": 3.3}}, "well_before_the_top": {"height_A": 3.12, "from_the_axis_A": 1.82, "closest_contacts_A": ["Ne to Mo 3.80", "Ne to Mo 3.89", "Ne to S 3.52", "Ne to S 3.54", "Ne to S 3.57", "Ne to S 3.58"], "bader_charge_e": -0.02, "largest_move_of_a_sheet_atom_A": 0.01, "cell_moment_muB": 0, "gap_between_the_cells_levels_at_Γ_eV": {"r²SCAN+rVV10": 0.99, "HSE06+D3(BJ)": 1.43}}, "well_after_the_top": {"height_A": -3.36, "from_the_axis_A": 1.76, "closest_contacts_A": ["Ne to Mo 3.76", "Ne to Mo 3.76", "Ne to S 3.54", "Ne to S 3.54", "Ne to S 3.57", "Ne to S 3.58"], "bader_charge_e": -0.02, "largest_move_of_a_sheet_atom_A": 0.01, "cell_moment_muB": 0, "gap_between_the_cells_levels_at_Γ_eV": {"r²SCAN+rVV10": 0.99, "HSE06+D3(BJ)": 1.44}}, "top_of_the_path": {"height_A": -0.32, "from_the_axis_A": 0.4, "closest_contacts_A": ["Ne to Mo 2.96", "Ne to Mo 3.00", "Ne to S 2.58", "Ne to S 2.58", "Ne to S 2.58", "Ne to Mo 3.27"], "bader_charge_e": -0.09, "widening_A": {"Mo": 0.11, "S": 0.44}, "largest_move_of_a_sheet_atom_A": 1.14, "cell_moment_muB": 0, "largest_opposed_moments_in_the_atoms'_spheres_muB": {"r²SCAN+rVV10": [0.58, -0.58], "HSE06+D3(BJ)": [0.72, -0.72], "rev-vdW-DF2": [0.19, -0.2], "RPBE+D3(0)": [0.36, -0.37]}, "gap_between_the_cells_levels_at_Γ_eV": {"r²SCAN+rVV10": 0.63, "HSE06+D3(BJ)": 1.25}, "energy_of_deforming_the_sheet_alone_eV": 1.66}, "path": {"about": "In r²SCAN+rVV10 on the quicker settings and the coarser mesh, with the smearing's entropy. Here energies count from the first image, in which the gas is already near the sheet, at about -0.05 eV from the free gas. The images include the saddles that were climbed. The others are only roughly relaxed, on springs, and can lie a few per cent over those. Of two humps that mirror each other only one was climbed. ", "images_height_A": [3.75, 3.23, 2.74, 2.37, 1.88, 0.92, 0.55, 0.19, -0.32, -0.6, -1.02, -1.41, -1.79, -2.24, -2.76, -3.26, -3.78, -4.3], "images_eV": [0.0, -0.01, 0.01, 0.1, 0.31, 0.64, 1.19, 1.88, 2.51, 2.7, 2.81, 2.36, 1.61, 0.81, 0.24, 0.02, -0.04, -0.03, 0.0], "saddles": [{"height_A": -0.32, "eV": 2.7}]}, "structures": {"about": "Cartesian positions in Å, from r²SCAN+rVV10, of the guest and then of 24 of the sheet's atoms about its way.", "cell": [[14.29, 8.25, 0.0], [-14.29, 8.25, 0.0], [0.0, 0.0, 17.0]], "empty": ["Mo 3.17 0.05 -0.02", "S 4.70 -0.86 1.54", "S 4.72 -0.91 -1.57", "S -3.02 1.74 1.44", "S -3.20 1.85 -1.70", "S 1.17 -0.68 0.84", "Mo -1.60 2.76 -0.20", "S 0.07 1.60 -1.21", "Mo 1.65 2.79 -0.08", "S 3.13 1.86 1.54", "S 3.20 1.81 -1.62", "S 1.57 4.57 1.51", "S 1.64 4.57 -1.63", "Mo -1.59 -2.82 -0.08", "S -0.04 -3.64 1.54", "S 0.04 -3.68 -1.62", "Mo 1.54 -2.77 -0.02", "S 3.09 -3.65 1.54", "S 3.15 -3.63 -1.57", "S -3.17 -3.64 1.51", "S -3.14 -3.71 -1.63", "S -4.68 -0.89 1.46", "Mo -3.19 0.00 -0.20", "S -1.35 -0.86 -1.21"], "well_before_the_top": ["Ne -1.57 -0.93 3.21", "Mo 3.17 0.05 -0.02", "S 4.71 -0.86 1.54", "S 4.72 -0.91 -1.57", "S -3.02 1.75 1.44", "S -3.21 1.85 -1.70", "S 1.17 -0.68 0.84", "Mo -1.60 2.77 -0.20", "S 0.07 1.60 -1.21", "Mo 1.65 2.79 -0.08", "S 3.13 1.86 1.54", "S 3.20 1.81 -1.62", "S 1.57 4.57 1.51", "S 1.64 4.57 -1.63", "Mo -1.59 -2.82 -0.08", "S -0.04 -3.65 1.54", "S 0.04 -3.68 -1.62", "Mo 1.54 -2.77 -0.02", "S 3.09 -3.65 1.54", "S 3.15 -3.63 -1.57", "S -3.17 -3.64 1.51", "S -3.14 -3.71 -1.63", "S -4.68 -0.89 1.46", "Mo -3.19 0.00 -0.20", "S -1.35 -0.86 -1.20"], "well_after_the_top": ["Ne 1.53 -0.88 -3.27", "Mo 3.17 0.05 -0.02", "S 4.71 -0.86 1.54", "S 4.72 -0.91 -1.57", "S -3.02 1.74 1.44", "S -3.20 1.85 -1.70", "S 1.17 -0.68 0.83", "Mo -1.60 2.77 -0.20", "S 0.07 1.60 -1.21", "Mo 1.65 2.79 -0.08", "S 3.14 1.86 1.54", "S 3.20 1.81 -1.62", "S 1.57 4.56 1.51", "S 1.64 4.57 -1.63", "Mo -1.59 -2.82 -0.08", "S -0.04 -3.65 1.54", "S 0.04 -3.68 -1.62", "Mo 1.54 -2.77 -0.02", "S 3.09 -3.65 1.54", "S 3.15 -3.63 -1.57", "S -3.17 -3.64 1.51", "S -3.14 -3.71 -1.63", "S -4.68 -0.89 1.46", "Mo -3.19 0.00 -0.20", "S -1.35 -0.86 -1.21"], "top_of_the_path": ["Ne 0.32 -0.23 -0.23", "Mo 3.28 -0.13 0.26", "S 4.91 -0.92 1.73", "S 4.73 -0.99 -1.43", "S -2.94 1.69 1.29", "S -3.22 1.86 -1.81", "S 1.76 -1.01 1.76", "Mo -1.58 2.86 -0.34", "S 0.02 1.91 -1.65", "Mo 1.54 2.88 -0.20", "S 2.99 1.90 1.54", "S 3.12 1.60 -1.50", "S 1.50 4.59 1.46", "S 1.64 4.67 -1.70", "Mo -1.74 -2.77 -0.22", "S -0.16 -3.52 1.53", "S 0.18 -3.50 -1.50", "Mo 1.76 -2.77 0.26", "S 3.25 -3.79 1.73", "S 3.22 -3.59 -1.44", "S -3.22 -3.59 1.45", "S -3.23 -3.76 -1.71", "S -4.68 -0.92 1.38", "Mo -3.27 -0.06 -0.35", "S -1.67 -0.98 -1.69"]}, "run_times": ["r²SCAN+rVV10 relaxations of the perfect sheet's unit in VASP, at eight lattice constants (3 atoms): 1,317 s on 8 vCPUs (AMD EPYC).", "r²SCAN+rVV10 relaxation in VASP, with any trials of other spin states, 5 runs (77 to 78 atoms): 668 to 1,992 s each on 32 vCPUs (AMD EPYC, Intel Xeon).", "a search for resting places and paths, by the learned potential PET-MAD-S 1.6 (78 atoms): 621 s on 8 vCPUs (Intel Xeon).", "r²SCAN+rVV10 relaxation of one image across its path, in VASP, 19 runs (78 atoms): 453 to 1,980 s each on 16 vCPUs (AMD EPYC, Intel Xeon).", "r²SCAN+rVV10 search for a saddle in VASP, with the guest's vibrations and any trials of other spin states there (78 atoms): 7,154 s on 32 vCPUs (AMD EPYC).", "single points in VASP, with any trials of other spin states, by r²SCAN+rVV10, rev-vdW-DF2, RPBE+D3(0), 4 runs (77 to 78 atoms): 5,140 to 18,050 s each on 16 vCPUs (AMD EPYC, Intel Xeon).", "single points in VASP, with any trials of other spin states, by r²SCAN+rVV10, HSE06+D3(BJ), 4 runs (77 to 78 atoms): 2,156 to 12,385 s each on 32 vCPUs (AMD EPYC, Intel Xeon).", "single points in VASP, with any trials of other spin states, by r²SCAN+rVV10 (77 atoms): 18,483 s on 16 vCPUs (AMD EPYC).", "single points in VASP, with any trials of other spin states, by r²SCAN+rVV10, rev-vdW-DF2, RPBE+D3(0) (1 atoms): 279 s on 8 vCPUs (Intel Xeon).", "single points in VASP, with any trials of other spin states, by r²SCAN+rVV10, HSE06+D3(BJ) (1 atoms): 217 s on 8 vCPUs (AMD EPYC).", "single points in VASP, with any trials of other spin states, by r²SCAN+rVV10 (1 atoms): 58 s on 8 vCPUs (AMD EPYC)."]}